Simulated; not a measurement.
{"formula": "La3CoSn3", "space_group": "C2/m", "property": "orbital make-up of the electronic states", "method": {"name": "r²SCAN, with Löwdin's projections of the states", "program": "our DFT code", "known_error": "In our tests on 61 crystals, our DFT code and VASP agreed within 0.05 eV on a centre and 1 point on a share nine times in ten, but another choice of orbitals often changes a share by 10 to 60% of itself, and typically moves a centre by 0.1 eV, or by 0.3 for an early metal's d and 0.7 for a metal's p."}, "notes": ["Our DFT code projects the states on free atoms' orbitals, made orthogonal by Löwdin's method, and our own script averages over energy, so counts and shares are approximate.", "A shell's centre is the mean energy of the middle 80% of its filled states, over all its element's atoms, and its marks are the means around their 10% and 90% points. Its count includes its share of the bonds, so a formally empty shell has one too.", "Energies are from the Fermi level, and states are counted down to −12 eV, or −17 for La 5d, Sn 5s and Sn 5p. A shell may have gaps between its marks, so its centre is a mean and needn't be a level. Weight in a distant band can pull a mark far out, and the centre too.", "Densities of states are of both spins, and are converged to about 5%, except beside narrow peaks and in dips. Those at the Fermi level are averaged over about 0.1 eV, so beside a steep edge they take in its tail.", "The rest of the states lies in shells that aren't named, such as most elements' outer s, or in no orbital, as between the atoms. Most metals' empty p shells aren't projected on, so their neighbours' counts and shares take in part of that weight.", "The d shell of La is wide enough to take in part of the neighbours' states, so its weight in the filled states and at the Fermi level can be too high.", "The f shell of La is empty in the free atom, so its count is mixed in from other states, and its weight in the filled states and at the Fermi level depends much on the projection.", "These states are calculated without spin–orbit coupling, which would split Sn 5p.", "The remaining notes are on the crystal's structure and ground state.", "r²SCAN puts the magnetic metals Cr, Fe and Co too low in energy beside many of their compounds, so one that has been made can seem unstable, most of all where that element is among its competing phases.", "r²SCAN can give a metal moments that are too large, or that the real one lacks, and can choose the wrong order."], "caution": "The crystal's structure or ground state is in some doubt; see the notes after the results.", "structure": {"cell": {"a": 11.865, "b": 4.702, "c": 15.475, "beta": 110.56}, "sites": [["La", "4i", 0.0372, 0, 0.3871], ["La", "4i", 0.0948, 0, 0.9174], ["La", "4i", 0.2486, 0, 0.228], ["Co", "4i", 0.2655, 0, 0.5902], ["Sn", "4i", 0.3525, 0, 0.4514], ["Sn", "4i", 0.3756, 0, 0.9254], ["Sn", "4i", 0.4509, 0, 0.7562]], "relaxed_in": "r²SCAN", "starting_structure": "a guess, made by putting other elements into a known structure and scaling its cell"}, "values": {"filled_shells": {"La 5d": {"electrons_per_atom": 2.2, "centre_eV": -1.8, "lower_mark_eV": -6.0, "upper_mark_eV": -0.3}, "La 4f": {"electrons_per_atom": 0.1, "centre_eV": -1.45, "lower_mark_eV": -4.3, "upper_mark_eV": -0.3}, "Co 3d": {"electrons_per_atom": 7.7, "centre_eV": -2.47, "lower_mark_eV": -3.7, "upper_mark_eV": -1.0}, "Sn 5s": {"electrons_per_atom": 1.4, "centre_eV": -7.4, "lower_mark_eV": -8.6, "upper_mark_eV": -4.7}, "Sn 5p": {"electrons_per_atom": 2.9, "centre_eV": -2.14, "lower_mark_eV": -4.3, "upper_mark_eV": -0.8}}, "states_at_the_fermi_level_per_eV_per_atom": 0.36, "mean_states_per_eV_per_atom_in_ranges_from_the_fermi_level": {"−1.5 to 0 eV": 0.78, "−0.3 to 0 eV": 0.44, "0 to 0.3 eV": 0.57, "0 to 1.5 eV": 0.86}, "shares_at_the_fermi_level_percent": {"La 5d": 59, "Sn 5p": 18, "Co 3d": 11, "La 4f": 5, "Sn 5s": 1, "the rest": 5}, "states_at_the_fermi_level_per_eV_per_atom_of_its_element": {"La 5d": 0.5, "La 4f": 0.042, "Co 3d": 0.29, "Sn 5s": 0.01, "Sn 5p": 0.16}}, "ground_state": {"method": "r²SCAN", "program": "our DFT code", "energy_above_hull_meV_per_atom": 84, "magnetic_order": "antiferromagnetic"}, "notes_on_the_results": {"notes": ["Within 1.5 eV of the Fermi level the density of states, per eV and atom and averaged over about 0.1 eV, is highest (1.33) at the lower end of that range. Within 1.5 eV of the Fermi level it is lowest (0.32) at −0.10 eV.", "The remaining notes are on the crystal's structure and ground state.", "A non-collinear magnetic order, of which none was calculated, is likely to be lower."]}, "run_times": {"this_property": ["Our DFT code, r²SCAN single point with density of states (14 atoms, 8×8×8 k-mesh, 15×15×15 k-mesh for the density of states, spin-polarised): 37 min on 16 vCPUs (Intel Xeon)."]}}